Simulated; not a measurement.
{"step": "Rh(acac)3* + H* → Rh(acac)2* + Hacac*", "abbreviations": {"Hacac": "acetylacetone (enol), C5H8O2", "acac": "acetylacetonate, C5H7O2"}, "face": "Rh(100)", "about": "Part of a network of reactions for the thermal atomic layer deposition of Rh on itself. The slab was cut from the crystal at rev-vdW-DF2's lattice (a = 3.811 Å), and is 7.6 Å thick, with its lowest 60% of atoms held. In rev-vdW-DF2 its surface energy is 14% above that of the lowest face that was tried, (111). In rev-vdW-DF2's tests of this slab with Cl, CO and an adatom, a finer k-mesh than the energies' moved an energy of adsorption by up to 0.01 eV (0.6%), a wider cell (where the site was the same) by 0.007 eV (0.4%), and more held layers by 0.02 eV (1.1%), where the percentages are of those energies' mean size.", "method": "Plane-wave PAW DFT in our DFT code. rev-vdW-DF2 made the structures and vibrations, from starts that learned potentials proposed, and r²SCAN+rVV10, optB88-vdW and RPBE are single points on those structures. optB88-vdW is close kin to rev-vdW-DF2, so their agreement shows little, and RPBE has no dispersion, so it binds large fragments too weakly. A star marks what is adsorbed. Each fragment is alone in its cell on a clean face, where a film that grows is crowded and rough. Energies are electronic, with no zero-point energy unless they say so. The slab is Rh125, with its lowest 75 atoms held, in a cell of 1.82 nm² by 27.5 Å, with a dipole correction. Its k-mesh is 2×2 shifted for structures and 3×3 shifted for energies, which are extrapolated from a Gaussian smearing of 0.2 eV. Each energy had a search for lower electronic states. rev-vdW-DF2's also tested for a magnet, and the other methods have spin only where it found one. Wavenumbers are with the slab held still, so by the reduced mass the stretch of a bond to one of its atoms is too low, by up to about half where that atom is much the lighter. Reactants and products are each at their lowest found, and apart, from runs that aren't among those timed here. For a metal complex that any cycle doses, a whole silane, H2, O2, O3 and N2O, that is only among the forms in which it lands from the gas. Atoms count as bonded within 1.22 times the sum of their covalent radii plus 0.1 Å, and hollows of different stacking aren't told apart.", "search": "The learned potential PET-MAD began 64 scans, and refined the lowest. Another learned potential climbed from 32 copies of the lowest tops. DFT tried 3 of the lowest paths, and a lower one may exist. Moves between sites and conformers are taken to be faster than the step. One calculator jumped between all these structures, which is the likely cause of any warning on its trajectory's energy.", "known_errors": ["Against 15 barriers of small molecules on Ru, Rh, Ir and NiAl, derived from measurements (three are those of functionals that match molecular beams, one of them RPBE), the mean absolute error was 0.41 eV (46% of the mean size) in rev-vdW-DF2, 0.50 (55%) in r²SCAN+rVV10, 0.35 (39%) in optB88-vdW and 0.16 (18%) in RPBE. On average rev-vdW-DF2 put the 7 from the gas 0.56 eV (77%) too low, the 5 splittings on the surface 0.29 eV (31%) too low and the 3 recombinations 0.28 eV (22%) too high. In rev-vdW-DF2, 29 differences between them of over 0.2 eV (0.87 on average) were 58% off, and 86% had the right sign. So rev-vdW-DF2 missed our pass mark (0.2 eV and 25%, with differences under 50% off and 85% right in sign). RPBE met it. Trends between faces are barely tested. No measured case had a halogen, a precursor or a large ligand, or was on Mo or a silicide.", "In all 26 whole reactions that were checked against tabulated enthalpies (of metal halides, carbonyls and RuO₄), all four methods put the way from the gaseous precursor to the film too far uphill, by a mean 1.6 to 1.9 eV a molecule (47% to 57% of the mean size). Their spread doesn't show this error, and how it's shared among the steps is unknown.", "A random 162 steps were searched again on PET-MAD alone, about three times as hard and from another seed. In rev-vdW-DF2 its top was over 0.1 eV lower (about 14% of a typical barrier) in 24, and that much higher in 11. Only 10 of the lower ones were converged saddles that lead to the products, and those were at most 0.5 eV lower.", "As a test of the program alone, VASP made r²SCAN+rVV10 single points on the same structures for 1099 steps of smaller fragments without spin. Its barriers differed from our DFT code's by a mean 0.004 eV (0.6% of their mean size), and by at most 0.03."], "outcome": "On the lowest proposed path DFT couldn't converge this step's saddle, so the barrier is only an estimate, which may be too high or too low. The top is no stationary point: DFT relaxed it with its reacting coordinates held where PET-MAD's path was highest, and with springs on any other bond within the adsorbate that was about to part. Its distances from the slab were held too, as a first relaxation slid away from that point or was otherwise unsound. ", "reaction_energy_eV": {"rev-vdW-DF2": -1.81, "r²SCAN+rVV10": -2.05, "optB88-vdW": -1.62, "RPBE": -0.64, "range": "1.41 eV, 92% of their mean size (0.43 eV without RPBE)", "signs": "agree"}, "in_rev-vdW-DF2": {"apart": {"Rh(acac)3*": "C to 1 Rh (×5); O to 1 Rh (×2)", "H*": "H to 2 Rh", "Rh(acac)2*": "Rh to 1 Rh; C to 1 Rh (×6); O to 1 Rh (×2)", "Hacac*": "C to 1 Rh (×2); O to 1 Rh (×2); C to 2 Rh"}, "at_the_top": {"bonds_to_the_slab_Å": {"C6–Rh(s)": [2.1], "O7–Rh(s)": [2.04], "C8–Rh(s)": [2.25, 2.29], "C10–Rh(s)": [2.13], "O15–Rh(s)": [1.98], "C36–Rh(s)": [2.17], "C38–Rh(s)": [2.18], "O43–Rh(s)": [2.1], "H44–Rh(s)": [1.68, 1.76]}, "own_bonds_Å": {"C2–C6": 1.51, "C6–O7": 1.32, "C6–C8": 1.49, "C8–C10": 1.48, "C10–C11": 1.51, "C10–O15": 1.33, "C16–C20": 1.51, "Rh1–O21": 2.02, "C20–O21": 1.28, "C20–C22": 1.4, "C22–C24": 1.41, "C24–C25": 1.51, "Rh1–O29": 1.98, "C24–O29": 1.28, "C30–C34": 1.5, "Rh1–O35": 2.01, "C34–O35": 1.28, "C34–C36": 1.46, "C36–C38": 1.49, "C38–C39": 1.52, "Rh1–O43": 2.0, "C38–O43": 1.35}, "bader_charge_e": -0.96, "bader_charges_e": {"Rh1": 1.09, "C2": 0.02, "C6": 0.6, "O7": -1.01, "C8": -0.15, "C10": 0.6, "C11": 0.02, "O15": -0.98, "C16": 0.02, "C20": 0.74, "O21": -1.05, "C22": -0.06, "C24": 0.74, "C25": 0.02, "O29": -1.05, "C30": 0.01, "C34": 0.77, "O35": -1.05, "C36": -0.14, "C38": 0.51, "C39": -0.01, "O43": -0.99}, "work_function_eV": {"clean": 5.37, "with_it": 4.16}, "d_band_centre_of_the_bonded_atoms_when_clean_eV": -1.69, "moment_of_the_cell_μB": 0.87, "largest_move_of_a_slab_atom_Å": 0.24, "wavenumbers_cm-1": "159i 94i 25 32 47 50 64 78 89 95 100 112 115 121 133 137 153 158 163 167 175 178 193 207 209 211 221 228 247 259 261 277 287 308 318 340 371 374 412 424 439 448 451 458 470 527 546 552 561 591 602 612 643 650 670 767 778 801 844 865 903 927 932 951 953 964 970 976 983 986 990 1001 1008 1012 1014 1016 1091 1114 1133 1157 1188 1203 1227 1234 1245 1253 1312 1326 1332 1335 1337 1345 1346 1349 1385 1388 1389 1400 1402 1403 1407 1413 1415 1419 1424 1428 1433 1436 1446 1507 1517 2612 2859 2900 2902 2905 2913 2950 2955 2959 2970 2976 2981 3001 3003 3011 3015 3023 3032 3053 3054 3108"}}, "notes": ["Rh(acac)3* is taken as it lands from the gas, with no full bond from its Rh to the slab. A form with one may be much lower, and may be the one in which it lands on another face.", "Whatever has over nine atoms other than H is in a wider cell than the rest. Each energy is taken against its own cell's clean slab."], "doubts": ["Some of these results are doubtful; see the notes after them."], "notes_on_the_results": {"doubts": ["The top has a moment in r²SCAN+rVV10 that differs from rev-vdW-DF2's by over 2 μB, so that energy may include the slab's own magnetism.", "The top had the program's warning on its electronic state: unconfirmed state."]}, "run_times": ["a search for a fragment's poses with the learned potential PET-MAD (168 atoms): 4,399 s on 16 vCPUs (Intel Xeon).", "a search for a step's saddles with the learned potential PET-MAD (169 atoms): 13,806 s on 16 vCPUs (Intel Xeon).", "a run of our DFT code that needed more memory, 2 runs (125 to 169 atoms): 1,071 to 18,053 s each on 16 vCPUs (AMD EPYC, Intel Xeon).", "rev-vdW-DF2 search for a saddle and its ends in our DFT code, with the learned potential PET-MAD choosing the steps (169 atoms): 33,318 s on 32 vCPUs (Intel Xeon).", "rev-vdW-DF2 relaxation of a slab in our DFT code (125 atoms): 209 s on 16 vCPUs (Intel Xeon).", "rev-vdW-DF2 single point on a slab in our DFT code, with a search for lower electronic states, 2 runs (125 to 169 atoms): 555 to 957 s each on 32 vCPUs (AMD EPYC, Intel Xeon).", "r²SCAN+rVV10 single point on a slab in our DFT code, with a search for lower electronic states (125 atoms): 551 s on 16 vCPUs (Intel Xeon).", "optB88-vdW single point on a slab in our DFT code, with a search for lower electronic states (125 atoms): 224 s on 16 vCPUs (AMD EPYC).", "RPBE single point on a slab in our DFT code, with a search for lower electronic states (125 atoms): 101 s on 16 vCPUs (AMD EPYC).", "rev-vdW-DF2 single point on a slab in our DFT code, with a search for lower electronic states (125 atoms): 273 s on 16 vCPUs (Intel Xeon).", "searches for saddles and their ends with a learned potential, and not DFT (169 atoms): 59 s on one shared H100.", "rev-vdW-DF2 relaxation of a held top in our DFT code, with the learned potential PET-MAD choosing the steps (169 atoms): 1,398 s on 16 vCPUs (Intel Xeon).", "r²SCAN+rVV10 single point on a slab in our DFT code, with a search for lower electronic states (169 atoms): 7,553 s on 32 vCPUs (AMD EPYC).", "optB88-vdW single point on a slab in our DFT code, with a search for lower electronic states (169 atoms): 421 s on 32 vCPUs (AMD EPYC).", "RPBE single point on a slab in our DFT code, with a search for lower electronic states (169 atoms): 366 s on 32 vCPUs (AMD EPYC).", "rev-vdW-DF2 force constants of an adsorbate by finite differences in our DFT code, 8 runs (169 atoms): 3,394 to 8,576 s each on 16 vCPUs (AMD EPYC, AMD EPYC 9755, Intel Xeon 6975P-C)."]}